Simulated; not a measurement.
{"material": "amorphous SiO₂/largely crystalline HfO₂ with an oxide layer of 75% Al and 25% Te", "family": "dipole layers between amorphous silica and largely crystalline hafnia", "design": {"dopant": "Al", "codopant": "Te", "share": 25}, "added_cations_1e14_per_cm2": {"Al": 5.44, "Te": 1.81}, "method": "Learned potentials made this structure. NEP89 quenched the two films, and PET-MAD relaxed them, and then, with every mass set to 25 u, melted the middle of the stack at 5000 K, held it at 3200 K for 4.5 ps, cooled it to 1400 K in 9 ps and then to 100 K, and relaxed it. r²SCAN at 500 eV (PAW, Γ point, dipole correction) then relaxed it for up to 12 steps, towards 0.12 eV/Å. Atoms tagged 0 stayed where the potentials put them, and those tagged 2 moved as one body. The undoped stacks' and crystalline oxides' values were calculated beforehand in the DFT code, with the same PAW files. A threshold shift is the vacuum step of a blank, which is the same stack with a layer of HfO₂, less this stack's.", "check_against_measurements": "This method missed its check: for six elements, differences between mean shifts were 0.32 V off, where 0.25 was allowed and predicting no change gives 0.44. That supports a large change's direction, and not its size. The other quantities are unchecked. Measured with Al alone, in other stacks: +40 mV for each 10¹⁴/cm² (Suarez-Segovia et al., IEEE Electron Device Letters), and +0.12 V for 0.56 nm of its oxide (Zheng et al., IEEE Transactions on Electron Devices, 2022). No measured shift was compared for Te.", "limits": "There is no silicon channel, gate metal or fixed charge, and the layer was put at the interface by hand. The potentials have no explicit long-range electrostatics. PET-MAD's energies favour large dipoles more than r²SCAN's do, so it probably exaggerates differences between layers. The slab's free faces can set its gap. The melt's height is fixed by an assumed volume for each oxide, which the added thickness mostly repeats.", "note": "This is one small glass. Its step scatters from glass to glass by 0.6 to 1.2 V, depending on the layer, so only the mean of many is a prediction. A state's shares are as the DFT code divides it among the atoms, and another division would give other shares.", "zero_of_the_shifts": "The blank only adds HfO₂ to HfO₂, which should shift nothing, yet its vacuum step lies 0.26 ± 0.05 V from that of the stack with no layer, for an unknown cause. So the zero of these shifts is unsure by about that much, and those from the blank were mostly more negative than the measured ones. This layer's mean shift is negative from the blank and positive from the stack with no layer, so the calculation doesn't show which way it moves a threshold.", "threshold_shift_of_all_cells_V": {"mean": -0.056, "standard_error": 0.079, "cells": 127, "mean_from_the_stack_with_no_layer": 0.21}, "r2SCAN": {"vacuum_step_hafnia_less_silica_eV": -2.464, "slab_gap_eV": 3.123, "highest_filled_state_shares": {"Si": 0.05, "O": 0.95, "Hf": 0.0, "Al": 0.0, "Te": 0.0}, "lowest_empty_state_shares": {"Si": 0.0, "O": 0.39, "Hf": 0.6, "Al": 0.0, "Te": 0.01}, "threshold_shift_V": 0.984, "largest_force_left_eV_per_angstrom": 0.074, "dopants": {"Al": {"effective_coordination_number": 4.19, "oxygen_bond_angstrom": 1.801, "share_of_its_oxygens_on_Si": 0.14, "share_of_its_oxygens_on_Hf": 0.76}, "Te": {"effective_coordination_number": 2.98, "oxygen_bond_angstrom": 1.866, "share_of_its_oxygens_on_Si": 0.17, "share_of_its_oxygens_on_Hf": 0.5}}, "Si_O_Si_bridges": 46, "oxygens_on_one_Si": 5, "O_O_bonds": 0}, "structure_from_the_learned_potentials": {"cell_angstrom": [10.5, 10.5, 29.0], "elements": "Si O Si O O O O O O Si O O Si O O O Si O O O Si O O O Si O O O O O Si O Si Si Si Si Si Si O O O O O Si Si O O O Si O O Si O Si Si O O Si O Si O O O O Si O O O O O Si O O Hf O O O O O O O O Hf Hf O Hf O O Hf O O O O O O O O O Hf Hf Hf Hf Hf Hf Hf O Hf O O O O O Hf Hf Hf Hf O O O Hf O O O Hf O O O Hf O O O O O Hf Hf O O O O Hf O Hf O O Al Al O Al O O Te Te Al O O O O O Al O Al O O O O", "tags": "001010011000010001111111000001010000111000110110110101100110010001101110211221221112112121212112221212111221111211212211222211222212122112121221111111111111111111111", "positions_angstrom": [[4.132, 8.754, 5.953], [2.688, 8.373, 5.251], [8.555, 9.376, 13.578], [7.721, 10.191, 6.314], [6.969, 8.861, 13.857], [3.812, 10.216, 6.561], [1.936, 1.716, 6.072], [3.814, 3.313, 10.035], [5.384, 9.309, 11.438], [5.612, 3.394, 6.665], [0.353, 2.418, 8.161], [10.269, 0.332, 6.667], [8.254, 7.881, 8.489], [9.099, 2.559, 10.338], [8.756, 3.938, 7.924], [3.432, 5.638, 8.371], [9.342, 2.672, 8.755], [0.968, 3.875, 11.049], [3.175, 8.459, 12.669], [6.356, 2.99, 10.625], [4.168, 8.206, 11.429], [5.592, 5.349, 10.212], [7.921, 2.708, 12.627], [1.435, 6.252, 9.959], [0.407, 1.832, 6.623], [3.043, 1.366, 8.341], [9.001, 9.326, 8.471], [4.945, 4.82, 6.242], [0.233, 7.231, 5.573], [9.968, 6.074, 11.504], [9.237, 6.753, 6.011], [3.506, 7.845, 9.97], [8.638, 3.799, 6.297], [2.546, 6.866, 8.996], [3.883, 5.871, 6.816], [1.753, 7.31, 6.099], [0.988, 5.463, 11.302], [6.362, 2.844, 12.223], [4.736, 0.825, 10.122], [9.83, 2.774, 5.796], [2.514, 5.866, 5.921], [5.71, 3.415, 8.269], [10.398, 1.629, 12.13], [1.245, 2.461, 11.858], [7.04, 8.724, 6.095], [5.767, 4.305, 12.72], [7.44, 0.596, 10.917], [8.46, 1.379, 8.277], [5.314, 3.818, 9.738], [8.62, 0.338, 13.003], [4.424, 7.41, 6.841], [8.683, 7.047, 11.483], [5.634, 8.903, 5.291], [5.9, 5.658, 11.775], [8.769, 1.517, 11.726], [9.16, 6.843, 7.634], [8.917, 5.226, 5.584], [3.411, 1.732, 9.867], [8.16, 7.428, 10.008], [3.354, 1.25, 6.772], [6.888, 8.104, 7.617], [0.534, 8.648, 16.918], [7.098, 3.296, 6.0], [4.581, 2.198, 6.261], [8.854, 0.055, 7.427], [2.203, 1.518, 10.904], [5.576, 1.432, 12.523], [1.863, 7.658, 7.718], [7.372, 6.25, 12.055], [4.775, 6.773, 12.148], [5.86, 0.392, 11.215], [8.114, 7.74, 5.348], [9.015, 1.53, 23.694], [1.834, 4.535, 14.282], [7.852, 5.04, 20.098], [6.206, 1.528, 23.745], [9.016, 5.032, 23.692], [7.914, 8.644, 20.111], [1.276, 3.279, 21.933], [3.772, 8.529, 23.696], [5.701, 0.152, 18.868], [10.119, 6.304, 17.818], [3.794, 6.726, 19.47], [10.31, 10.277, 23.321], [7.448, 6.864, 18.293], [0.255, 6.891, 15.91], [3.766, 1.535, 23.69], [2.544, 5.022, 20.012], [7.644, 1.53, 22.222], [5.069, 5.174, 19.933], [3.808, 6.778, 21.736], [10.367, 5.063, 19.926], [9.022, 8.531, 23.695], [10.445, 4.496, 13.618], [6.247, 4.614, 16.259], [3.764, 5.032, 23.696], [6.205, 5.028, 23.746], [3.801, 3.286, 21.736], [3.859, 3.416, 19.643], [5.06, 6.779, 23.321], [6.754, 8.8, 18.359], [2.395, 5.03, 22.22], [9.226, 3.345, 19.587], [9.166, 6.73, 19.544], [6.434, 5.056, 18.449], [6.526, 3.28, 21.932], [10.313, 6.779, 23.317], [2.018, 2.848, 13.254], [7.911, 1.526, 19.857], [7.959, 3.687, 18.035], [0.109, 3.249, 18.166], [9.052, 3.278, 21.738], [1.191, 4.977, 18.281], [1.366, 1.6, 18.226], [7.643, 5.03, 22.221], [3.882, 10.119, 19.637], [9.055, 10.278, 21.737], [0.957, 5.03, 23.743], [4.708, 7.381, 14.841], [9.351, 10.224, 19.691], [0.956, 1.528, 23.749], [6.213, 8.531, 23.747], [6.53, 10.278, 21.929], [5.056, 3.28, 23.319], [2.188, 6.91, 18.193], [8.557, 9.84, 17.837], [6.531, 6.781, 21.935], [5.063, 10.278, 23.32], [1.28, 10.28, 21.933], [3.806, 10.276, 21.738], [3.0, 1.525, 20.015], [9.056, 6.781, 21.735], [1.725, 6.972, 14.63], [2.399, 8.53, 22.221], [2.392, 1.53, 22.222], [1.161, 4.986, 16.19], [4.718, 6.098, 17.606], [1.282, 6.781, 21.927], [2.397, 10.159, 18.26], [10.306, 3.278, 23.322], [5.572, 2.995, 18.781], [7.648, 8.53, 22.222], [0.963, 8.528, 23.744], [2.629, 8.495, 20.111], [6.638, 1.611, 18.494], [9.85, 9.918, 16.504], [9.015, 8.282, 12.456], [1.468, 8.545, 18.487], [2.632, 3.284, 18.041], [6.912, 1.602, 16.784], [8.668, 4.761, 14.049], [5.397, 9.17, 14.809], [7.401, 3.195, 16.406], [9.042, 6.328, 15.084], [0.086, 1.305, 19.762], [3.719, 5.227, 14.636], [10.477, 8.544, 19.544], [0.249, 0.847, 16.854], [3.175, 6.915, 13.6], [6.106, 8.897, 16.497], [4.87, 5.733, 15.87], [8.73, 3.425, 15.349], [9.335, 9.233, 14.988], [2.106, 5.719, 12.497], [5.044, 8.327, 19.362]]}, "structure_after_r2SCAN": {"cell_angstrom": [10.5, 10.5, 29.0], "elements": "Si O Si O O O O O O Si O O Si O O O Si O O O Si O O O Si O O O O O Si O Si Si Si Si Si Si O O O O O Si Si O O O Si O O Si O Si Si O O Si O Si O O O O Si O O O O O Si O O Hf O O O O O O O O Hf Hf O Hf O O Hf O O O O O O O O O Hf Hf Hf Hf Hf Hf Hf O Hf O O O O O Hf Hf Hf Hf O O O Hf O O O Hf O O O Hf O O O O O Hf Hf O O O O Hf O Hf O O Al Al O Al O O Te Te Al O O O O O Al O Al O O O O", "tags": "001010011000010001111111000001010000111000110110110101100110010001101110211221221112112121212112221212111221111211212211222211222212122112121221111111111111111111111", "positions_angstrom": [[4.132, 8.754, 5.953], [2.688, 8.373, 5.251], [8.438, 9.337, 13.557], [7.721, 10.191, 6.314], [6.856, 8.833, 13.892], [3.812, 10.216, 6.561], [1.936, 1.716, 6.072], [3.789, 3.295, 10.036], [5.333, 9.29, 11.484], [5.612, 3.394, 6.665], [0.353, 2.418, 8.161], [10.269, 0.332, 6.667], [8.254, 7.881, 8.489], [9.068, 2.552, 10.336], [8.756, 3.938, 7.924], [3.432, 5.638, 8.371], [9.342, 2.672, 8.755], [0.919, 3.854, 11.056], [3.092, 8.436, 12.646], [6.317, 2.966, 10.623], [4.121, 8.176, 11.434], [5.555, 5.328, 10.199], [7.868, 2.68, 12.622], [1.428, 6.233, 9.953], [0.407, 1.832, 6.623], [3.043, 1.366, 8.341], [9.001, 9.326, 8.471], [4.945, 4.82, 6.242], [0.233, 7.231, 5.573], [9.897, 6.046, 11.46], [9.237, 6.753, 6.011], [3.488, 7.848, 9.963], [8.638, 3.799, 6.297], [2.546, 6.866, 8.996], [3.883, 5.871, 6.816], [1.753, 7.31, 6.099], [0.915, 5.449, 11.266], [6.31, 2.818, 12.214], [4.689, 0.794, 10.139], [9.83, 2.774, 5.796], [2.514, 5.866, 5.921], [5.71, 3.415, 8.269], [10.351, 1.571, 12.11], [1.185, 2.437, 11.864], [7.04, 8.724, 6.095], [5.7, 4.279, 12.708], [7.393, 0.576, 10.915], [8.46, 1.379, 8.277], [5.286, 3.8, 9.728], [8.544, 0.304, 13.011], [4.424, 7.41, 6.841], [8.617, 7.02, 11.466], [5.634, 8.903, 5.291], [5.833, 5.635, 11.76], [8.719, 1.496, 11.716], [9.16, 6.843, 7.634], [8.917, 5.226, 5.584], [3.379, 1.719, 9.873], [8.109, 7.431, 10.002], [3.354, 1.25, 6.772], [6.888, 8.104, 7.617], [0.219, 8.726, 16.968], [7.098, 3.296, 6.0], [4.581, 2.198, 6.261], [8.854, 0.055, 7.427], [2.178, 1.515, 10.927], [5.528, 1.407, 12.532], [1.863, 7.658, 7.718], [7.305, 6.229, 12.035], [4.716, 6.748, 12.128], [5.815, 0.366, 11.222], [8.114, 7.74, 5.348], [8.611, 1.592, 23.666], [1.615, 4.539, 14.289], [7.46, 5.101, 20.079], [5.802, 1.589, 23.716], [8.612, 5.094, 23.663], [7.507, 8.725, 20.077], [0.872, 3.34, 21.904], [3.367, 8.59, 23.667], [5.321, 0.216, 18.846], [9.77, 6.385, 17.785], [3.425, 6.786, 19.431], [9.906, 10.338, 23.292], [7.081, 6.929, 18.268], [0.016, 7.01, 15.878], [3.362, 1.596, 23.662], [2.153, 5.076, 19.978], [7.239, 1.591, 22.193], [4.677, 5.235, 19.905], [3.403, 6.839, 21.707], [9.973, 5.134, 19.902], [8.618, 8.592, 23.666], [10.244, 4.434, 13.621], [5.955, 4.687, 16.258], [3.359, 5.094, 23.667], [5.801, 5.09, 23.717], [3.397, 3.347, 21.707], [3.475, 3.475, 19.611], [4.656, 6.84, 23.292], [6.366, 8.853, 18.313], [1.991, 5.092, 22.191], [8.846, 3.408, 19.571], [8.798, 6.798, 19.494], [6.069, 5.112, 18.436], [6.122, 3.341, 21.903], [9.909, 6.841, 23.288], [1.894, 2.85, 13.291], [7.518, 1.579, 19.827], [7.602, 3.742, 18.03], [-0.256, 3.307, 18.169], [8.648, 3.339, 21.709], [0.81, 5.035, 18.246], [0.997, 1.656, 18.199], [7.239, 5.091, 22.192], [3.51, 10.187, 19.615], [8.651, 10.339, 21.708], [0.552, 5.091, 23.714], [4.541, 7.414, 14.795], [8.954, 10.281, 19.663], [0.552, 1.59, 23.72], [5.808, 8.592, 23.718], [6.125, 10.34, 21.9], [4.651, 3.341, 23.29], [1.821, 6.977, 18.174], [8.207, 9.882, 17.796], [6.127, 6.842, 21.906], [4.659, 10.339, 23.291], [0.875, 10.341, 21.904], [3.402, 10.337, 21.71], [2.606, 1.593, 20.0], [8.652, 6.842, 21.706], [1.501, 7.078, 14.625], [1.994, 8.592, 22.193], [1.988, 1.591, 22.193], [0.88, 5.077, 16.175], [4.385, 6.18, 17.576], [0.878, 6.842, 21.898], [2.023, 10.225, 18.263], [9.902, 3.339, 23.293], [5.207, 3.056, 18.788], [7.244, 8.591, 22.194], [0.558, 8.589, 23.716], [2.248, 8.556, 20.091], [6.251, 1.67, 18.456], [9.536, 9.958, 16.498], [8.928, 8.238, 12.464], [1.107, 8.607, 18.522], [2.272, 3.33, 18.002], [6.534, 1.686, 16.753], [8.483, 4.744, 14.055], [5.218, 9.193, 14.69], [7.086, 3.26, 16.388], [8.855, 6.333, 15.028], [-0.294, 1.334, 19.726], [3.472, 5.29, 14.644], [10.097, 8.6, 19.558], [-0.1, 0.916, 16.813], [2.962, 6.931, 13.619], [5.776, 9.039, 16.441], [4.621, 5.821, 15.851], [8.475, 3.471, 15.405], [9.195, 9.159, 14.985], [1.941, 5.729, 12.534], [4.652, 8.395, 19.318]]}, "run_times": ["melt and quench of 2 cells with the learned potential PET-MAD, 64 runs (165 atoms): 1,908 to 4,987 s each on 4 vCPUs (AMD EPYC, Intel Xeon).", "r²SCAN relaxation, 128 runs (165 atoms): 108 to 736 s each on 16 vCPUs (AMD EPYC, Intel Xeon).", "HSE06 single point, 4 runs (165 atoms): 373 to 729 s each on 16 vCPUs (AMD EPYC, Intel Xeon)."]}